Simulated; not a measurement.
{"formula": "Cs2TcOBr5", "space_group": "I4mm", "property": "band gap", "method": {"name": "HSE06, without phonons or spin–orbit coupling, but for the values that name the coupling", "program": "dft", "known_error": "In our tests on 25 oxides of early transition metals to which it gave 2 to 4 eV, HSE06 missed the measured gap, mostly an edge of absorption, by 0.4 eV on average, and was usually too wide."}, "notes": ["Coordinates of k are in the reciprocal axes of the conventional cell."], "values": {"band_gap_eV": 2.12, "gap_type": "direct", "valence_top_at": "zone-boundary point k = (0.5, 0.5, 0)", "conduction_bottom_at": "zone-boundary point k = (0.5, 0.5, 0)", "least_direct_gap_eV": 2.12, "band_gap_with_spin_orbit_eV": 2.12}, "structure": {"cell": {"a": 7.528, "c": 10.268}, "sites": [["Cs", "4b", 0, 0.5, 0], ["Tc", "2a", 0, 0, 0.2254], ["O", "2a", 0, 0, 0.0648], ["Br", "2a", 0, 0, 0.4887], ["Br", "8c", 0.2372, 0.2372, 0.2497]], "relaxed_in": "r²SCAN+rVV10", "starting_structure": "a calculated one from the Alexandria database"}, "ground_state": {"method": "r²SCAN+rVV10", "program": "dft", "energy_above_hull_meV_per_atom": 87, "band_gap_eV": 0.79, "magnetic_order": "none"}, "notes_on_the_results": {"notes": ["Spin–orbit coupling doesn't change the gap in r²SCAN on this structure, and so is taken not to change HSE06's."]}, "run_times": {"this_property": ["HSE06 single point with band energies (9 atoms, 75 k-points, bands at 4 k-points): 28 s on 16 vCPUs (Intel Xeon).", "r²SCAN single point, 2 runs (9 atoms): 11 s (3×3×3 k-mesh) and 15 s (5×5×5 k-mesh) on 4 vCPUs (Intel Xeon).", "r²SCAN single point with band energies, 2 runs (9 atoms, 75 k-points): 12 s (bands at 4 k-points) and 31 s (bands at 57 k-points) on 4 vCPUs (Intel Xeon).", "r²SCAN+SOC single point with band energies (9 atoms, 75 k-points, with a search for the band edges over many further k-points): 28 s on 16 vCPUs (Intel Xeon).", "Together these used 20 vCPU-minutes.", "Of these, the runs added for a study of the band edges with spin–orbit coupling (methods run: r²SCAN, r²SCAN+SOC) used 12 vCPU-minutes.", "A calculation may also rest on runs that weren't added for it."]}}